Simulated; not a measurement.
{"formula": "Li2V6O15", "space_group": "C2/m", "property": "plasma frequency and Fermi velocity", "method": {"name": "r²SCAN+U (U = 1 eV on V)", "program": "The DFT code and BoltzTraP2 26.3.1", "known_error": "In our tests on 28 metals, its plasma frequencies missed the measured ones by 13% in the median and were mostly too high, most of all in the magnets Fe and FeSn, at 1.7 and 2.6 times the measured."}, "notes": ["BoltzTraP2 interpolated the bands from 576 irreducible k-points. The sums over the Fermi surface are at 300 K, without spin–orbit coupling. The plasma frequency is Drude's, unscreened. All electrons are taken to have one mean free path λ, which isn't calculated. Correlations that make electrons heavier are left out.", "These figures depend on the U, and this method can leave a real Mott insulator metallic.", "These are the figures of the magnetic order that is given, and can change much with that order.", "The remaining notes are on the crystal's structure and ground state.", "r²SCAN+U can choose the wrong magnetic order, or give one to a crystal that really has none.", "A U can give moments to a compound with one d electron that really has none, as it does the metal SrVO₃, and VO₂, whose ions really pair."], "caution": "Some of these results are doubtful; see the notes after them.", "structure": {"cell": {"a": 15.601, "b": 3.577, "c": 10.147, "beta": 113.12}, "sites": [["Li", "4i", 0.0187, 0, 0.3358], ["V", "4i", 0.1204, 0, 0.1117], ["V", "4i", 0.2905, 0, 0.4151], ["V", "4i", 0.3412, 0, 0.1104], ["O", "2a", 0, 0, 0], ["O", "4i", 0.1176, 0, 0.2699], ["O", "4i", 0.1839, 0, 0.9443], ["O", "4i", 0.2409, 0, 0.5706], ["O", "4i", 0.2702, 0, 0.2294], ["O", "4i", 0.365, 0, 0.9318], ["O", "4i", 0.4019, 0, 0.4959], ["O", "4i", 0.4451, 0, 0.2373]], "relaxed_in": "r²SCAN+U (U = 1 eV on V)", "starting_structure": "a calculated one from the Alexandria database"}, "values": {"plasma_frequency_eV": 1.07, "rms_fermi_velocity_1e5_m_per_s": 2.02, "resistivity_times_mean_free_path_1e-16_ohm_m2": 92.1, "lowest_plasma_frequency_eV": 0.16, "highest_plasma_frequency_eV": 1.83, "resistivity_times_mean_free_path_along_best_axis_1e-16_ohm_m2": 32.3, "resistivity_times_mean_free_path_along_worst_axis_1e-16_ohm_m2": null, "spin_polarisation_of_current_percent": 100}, "ground_state": {"method": "r²SCAN+U", "program": "dft", "energy_above_hull_meV_per_atom": 29, "magnetic_order": "ferromagnetic", "kind_of_order_is_decided_in_this_method": false}, "notes_on_the_results": {"notes": ["The plasma frequency is 1.83 eV along b, 0.30 at 16° from c and 0.16 at 16° from the normal to the bc plane, with a root mean square of 1.07.", "The resistivity times λ is 32.3 × 10⁻¹⁶ Ω m² along b, 771 at 12° from c and 3200 at 12° from the normal to the bc plane, with a harmonic mean of 92.1. A product of over 999 isn't given as a value, since it is only rough, and the k-mesh's noise can make it far too low.", "The mean plasma frequency is 1.07 eV for the majority spin and 0.00 eV for the minority spin, which add in squares. In these sums the two spins have 0.12 and 0.00 states per eV and atom. With one relaxation time, the current's spin polarisation is 100%, in favour of the majority spin.", "A plasma frequency under 0.2 eV may be mostly the k-mesh's noise.", "Its free electrons move almost only along one direction. Such a metal often opens a gap by a Peierls distortion, which needs a larger cell or less symmetry than the relaxation allows.", "The remaining notes are on the crystal's structure and ground state.", "Another structure of this formula, one from the Materials Project in space group C2/m too but with its atoms arranged differently, lies 6 meV per atom below the crystal.", "The magnetic order is undecided, since the lowest states are too close to rank with confidence.", "The ground state's Fermi level lies about 1.1 eV above a gap of about 0.9 eV, with 2 electrons between them for every 23 atoms.", "The crystal comes out as a metal with its U, which suits insulators: a U favours moments, and an order of charges or orbitals that would open a gap can be missed."]}, "run_times": {"this_property": ["r²SCAN+U single point with band energies, 5 runs (23 atoms, 648 k-points, spin-polarised): from 96 s (bands at 88 k-points) to 2.5 min (bands at 576 k-points) on 16 vCPUs (Intel Xeon), summing to 10 min.", "BoltzTraP2, band interpolation and Boltzmann transport, 3 runs (23 atoms, 4 bands): from 3 s (88 irreducible k-points) to 4 s (576 irreducible k-points) on 4 vCPUs (AMD EPYC), summing to 10 s.", "Together these used 2.7 vCPU-hours."]}}